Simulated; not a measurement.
{"material": "Al0.75Sc0.25N with Zr on 18.8% of the cation sites and compensating vacancies on 6.25% of the cation sites, stress-free", "series": ["Wurtzites with 9 Zr on cation sites and 3 cation vacancies, in a cell of 48 formula units, stress-free: the host changes", "Al0.75Sc0.25N with 9 X on cation sites and 3 cation vacancies, in a cell of 48 formula units, stress-free: the element X changes", "Al0.75Sc0.25N with 3n Zr on cation sites and n cation vacancies, in a cell of 48 formula units, stress-free: the number n changes"], "method": "Plane-wave PAW DFT in our DFT code, with static nuclei, in a neutral periodic cell of 48 formula units, Al24Sc12Zr9N48. Structures were searched with the learned potential PET-MAD, which also proposed the steps, and relaxed on r²SCAN+rVV10's forces at the k-point (¼, ¼, ¼). Values in r²SCAN, PBEsol and LDA are each relaxed again in that functional, on its own lattice, and HSE06's are single points on the r²SCAN+rVV10 structures. Energies, gaps and charges are taken on four k-points that include Γ, after a search for lower electronic states, which also tries spin in the main method, and in the others if the gap is narrow. A gap is between the last filled and the first empty level there, a defect's included. The smooth cutoff is centred at 570 eV, or 510 eV in HSE06. The cell's size and c/a are free, and it keeps its hexagonal or cubic shape. The cations are in one fixed quasi-random arrangement. Coordinations are Hoppe's effective ones, with their weighted bond lengths. PET-MAD tried each compensating vacancy or guest anion on each site in turn, separately in each stress-free phase. The layered structure is the wurtzite's own cell, relaxed with each column's mean buckling held at zero, so it needn't be a minimum. Rock salt and zinc blende have a quasi-random arrangement of their own. Two cells' levels are lined up by the mean electrostatic potential at their N atoms. There is no vibrational, surface or interface energy.", "known_errors": ["The checks against measurements give mean differences, for r²SCAN+rVV10 unless another method is named. Our marks were set beforehand. A value's is in brackets, and changes between compositions or stresses have to be within 50% of their size, with 80% going the right way.", "The lattice constant a, against AlScN and GaScN films: 0.8% off on 13 values (mark 1%); the changes are 31% off; 9 of 9 go the right way. This met our marks.", "The ratio c/a, against AlScN, AlBN, GaScN and ZnMgO films: 0.9% off on 20 values (mark 1.5%); the changes are 33% off; 12 of 12 go the right way. This met our marks.", "The HSE06 gap, against AlScN, AlBN, AlYN and ZnMgO films: 12% off on 13 values (mark 10%); the changes are 39% off; 7 of 8 go the right way. This missed our marks.", "The dopant's share past which rock salt is lower than wurtzite, against where it first appears in films: 33% off on 4 values (mark 25%). This missed our marks. It's 49% against 35 to 40% in AlScN, 37% against 58% in ZnMgO, and 19% against 30% in AlCrN.", "Other dopants weren't checked, nor the effects of vacancies or strain.", "VASP's r²SCAN+rVV10 differs by 1% on 7 energies (of 339 meV per formula unit on average).", "In undoped crystals, on 33 energies (of 350 meV per formula unit on average), the differences from the RPA are 3% for r²SCAN+rVV10, 5% for r²SCAN, 9% for PBEsol, 6% for LDA and 4% for HSE06.", "A doped cell's stress-free phases are searched twice, the second time harder. So a lower form may remain.", "Another quasi-random arrangement of the dopants changed 36 energies between phases by 5% on average, and 27 meV per formula unit at most."], "energy_over_the_wurtzite_phase_meV_per_formula_unit": {"layered hexagonal (held flat)": {"r²SCAN+rVV10": 38.1, "r²SCAN": 41.8, "PBEsol": 21.0, "LDA": 20.4, "HSE06": 34.7, "methods_agree_on_the_sign": "yes"}, "rock salt": {"r²SCAN+rVV10": 11.2, "r²SCAN": 51.5, "PBEsol": -41.1, "LDA": -59.9, "HSE06": 27.9, "methods_agree_on_the_sign": "no"}, "zinc blende": {"r²SCAN+rVV10": 155.8, "r²SCAN": 149.6, "PBEsol": 158.3, "LDA": 170.0, "HSE06": 160.9, "methods_agree_on_the_sign": "yes"}}, "lowest_of_these": {"r²SCAN+rVV10": "wurtzite", "r²SCAN": "wurtzite", "PBEsol": "rock salt", "LDA": "rock salt", "HSE06": "wurtzite"}, "changes": {"from": "AlN with Sc on 25% of the cation sites, stress-free", "the layered hexagonal (held flat) phase's energy over the wurtzite phase's, in meV per formula unit": {"r²SCAN+rVV10": -73.5, "r²SCAN": -80.5, "PBEsol": -53.8, "LDA": -46.0, "HSE06": -75.0, "methods_agree_on_the_sign": "yes"}, "the rock salt phase's energy over the wurtzite phase's, in meV per formula unit": {"r²SCAN+rVV10": -146.5, "r²SCAN": -150.9, "PBEsol": -115.6, "LDA": -113.3, "HSE06": -132.4, "methods_agree_on_the_sign": "yes"}, "the zinc blende phase's energy over the wurtzite phase's, in meV per formula unit": {"r²SCAN+rVV10": 56.0, "r²SCAN": 50.7, "PBEsol": 64.9, "LDA": 73.5, "HSE06": 57.2, "methods_agree_on_the_sign": "yes"}, "the wurtzite phase's gap, in eV": {"r²SCAN+rVV10": -1.69, "r²SCAN": -1.66, "PBEsol": -1.72, "LDA": -1.76, "HSE06": -1.84, "methods_agree_on_the_sign": "yes"}, "the wurtzite phase's last filled and first empty levels, in eV": {"HSE06": [0.98, -0.86]}}, "phases": {"wurtzite": {"search": "PET-MAD relaxed 291 starts, of which 160 kept this phase, and r²SCAN+rVV10 refined 4.", "r²SCAN+rVV10": {"a_A": 3.424, "c_A": 4.675, "c_over_a": 1.366, "mean_u": 0.4459, "least_and_most_buckling_of_a_column_A": [0.0, 0.45], "volume_per_cation_site_A3": 23.73, "by_element": {"Al": {"coordination": 3.9, "bond_A": 1.918, "bader_charge_e": 2.49}, "Zr": {"coordination": 4.5, "bond_A": 2.11, "bader_charge_e": 2.32}, "Sc": {"coordination": 4.3, "bond_A": 2.11, "bader_charge_e": 1.89}, "N": {"coordination": 3.6, "bond_A": 1.986, "bader_charge_e": -2.15}}}, "r²SCAN": {"a_A": 3.425, "c_A": 4.702}, "PBEsol": {"a_A": 3.441, "c_A": 4.597}, "LDA": {"a_A": 3.419, "c_A": 4.546}, "gap_eV": {"r²SCAN+rVV10": 2.24, "r²SCAN": 2.31, "PBEsol": 1.71, "LDA": 1.64, "HSE06": 2.97}, "lowest_sites_found": [{"what": "cation vacancy", "bonded_sites": ["N", "N", "N", "N"], "nearest_dopant_A": 3.1, "nearest_vacancy_A": 5.7}, {"what": "cation vacancy", "bonded_sites": ["N", "N", "N", "N"], "nearest_dopant_A": 3.1, "nearest_vacancy_A": 5.7}, {"what": "cation vacancy", "bonded_sites": ["N", "N", "N", "N"], "nearest_dopant_A": 3.1, "nearest_vacancy_A": 5.7}]}, "layered hexagonal (held flat)": {"r²SCAN+rVV10": {"a_A": 3.494, "c_A": 4.414, "c_over_a": 1.263, "mean_u": 0.5, "least_and_most_buckling_of_a_column_A": [0.0, 0.0], "volume_per_cation_site_A3": 23.34, "by_element": {"Al": {"coordination": 4.1, "bond_A": 1.957, "bader_charge_e": 2.5}, "Zr": {"coordination": 4.7, "bond_A": 2.108, "bader_charge_e": 2.32}, "Sc": {"coordination": 4.7, "bond_A": 2.118, "bader_charge_e": 1.89}, "N": {"coordination": 4.0, "bond_A": 2.023, "bader_charge_e": -2.16}}}, "r²SCAN": {"a_A": 3.499, "c_A": 4.423}, "PBEsol": {"a_A": 3.497, "c_A": 4.391}, "LDA": {"a_A": 3.473, "c_A": 4.35}, "gap_eV": {"r²SCAN+rVV10": 1.7, "r²SCAN": 1.72, "PBEsol": 1.31, "LDA": 1.27, "HSE06": 2.43}, "last_filled_and_first_empty_levels'_shifts_from_the_wurtzite_phase_eV": {"HSE06": [0.37, -0.18]}}, "rock salt": {"search": "PET-MAD relaxed 211 starts, of which 211 kept this phase, and r²SCAN+rVV10 refined 13.", "r²SCAN+rVV10": {"a_A": 4.308, "volume_per_cation_site_A3": 19.99, "by_element": {"Sc": {"coordination": 5.7, "bond_A": 2.186, "bader_charge_e": 1.89}, "Al": {"coordination": 5.6, "bond_A": 2.069, "bader_charge_e": 2.52}, "Zr": {"coordination": 5.7, "bond_A": 2.175, "bader_charge_e": 2.33}, "N": {"coordination": 5.3, "bond_A": 2.12, "bader_charge_e": -2.17}}}, "r²SCAN": {"a_A": 4.315}, "PBEsol": {"a_A": 4.301}, "LDA": {"a_A": 4.267}, "gap_eV": {"r²SCAN+rVV10": 0.98, "r²SCAN": 1.01, "PBEsol": 0.61, "LDA": 0.56, "HSE06": 1.61}, "last_filled_and_first_empty_levels'_shifts_from_the_wurtzite_phase_eV": {"HSE06": [0.19, -1.18]}, "lowest_sites_found": [{"what": "cation vacancy", "bonded_sites": ["N", "N", "N", "N", "N", "N"], "nearest_dopant_A": 3.0, "nearest_vacancy_A": 3.0}, {"what": "cation vacancy", "bonded_sites": ["N", "N", "N", "N", "N", "N"], "nearest_dopant_A": 3.0, "nearest_vacancy_A": 3.0}, {"what": "cation vacancy", "bonded_sites": ["N", "N", "N", "N", "N", "N"], "nearest_dopant_A": 3.0, "nearest_vacancy_A": 7.5}]}, "zinc blende": {"search": "PET-MAD relaxed 211 starts, of which 210 kept this phase, and r²SCAN+rVV10 refined 2.", "r²SCAN+rVV10": {"a_A": 4.609, "volume_per_cation_site_A3": 24.48, "by_element": {"Al": {"coordination": 4.0, "bond_A": 1.908, "bader_charge_e": 2.48}, "Sc": {"coordination": 4.1, "bond_A": 2.11, "bader_charge_e": 1.88}, "Zr": {"coordination": 4.0, "bond_A": 2.068, "bader_charge_e": 2.25}, "N": {"coordination": 3.5, "bond_A": 1.975, "bader_charge_e": -2.13}}}, "r²SCAN": {"a_A": 4.619}, "PBEsol": {"a_A": 4.608}, "LDA": {"a_A": 4.57}, "gap_eV": {"r²SCAN+rVV10": 1.9, "r²SCAN": 1.91, "PBEsol": 1.55, "LDA": 1.54, "HSE06": 2.55}, "last_filled_and_first_empty_levels'_shifts_from_the_wurtzite_phase_eV": {"HSE06": [0.12, -0.3]}, "lowest_sites_found": [{"what": "cation vacancy", "bonded_sites": ["N", "N", "N", "N"], "nearest_dopant_A": 3.3, "nearest_vacancy_A": 5.6}, {"what": "cation vacancy", "bonded_sites": ["N", "N", "N", "N"], "nearest_dopant_A": 3.3, "nearest_vacancy_A": 3.3}, {"what": "cation vacancy", "bonded_sites": ["N", "N", "N", "N"], "nearest_dopant_A": 3.3, "nearest_vacancy_A": 3.3}]}}, "r²SCAN+rVV10_structure_of_the_wurtzite_phase": {"cell_A": [[10.272, 0.0, 0.0], [0.0, 11.861, 0.0], [0.0, 0.0, 9.351]], "fractional_positions": {"Al": "0.0039 0.0103 0.0120; 0.1655 0.2532 0.0329; 0.9958 0.1503 0.2548; 0.9962 0.0001 0.5140; 0.0044 0.1622 0.7667; 0.0128 0.4831 0.0265; 0.1558 0.9211 0.2636; 0.0136 0.4993 0.4388; 0.1574 0.7523 0.5166; 0.9959 0.6722 0.7849; 0.1546 0.9220 0.7554; 0.3378 0.1613 0.2604; 0.5085 0.4111 0.2786; 0.5028 0.2458 0.4990; 0.3344 0.4962 0.0318; 0.4934 0.7493 0.0123; 0.4932 0.9184 0.2539; 0.4932 0.7570 0.5085; 0.4915 0.9139 0.7657; 0.8453 0.2447 0.0148; 0.6668 0.1652 0.2571; 0.8454 0.2397 0.5004; 0.8390 0.9189 0.2218; 0.8476 0.9148 0.7883", "Zr": "0.1589 0.2548 0.4664; 0.1658 0.4217 0.7398; 0.9926 0.6745 0.2094; 0.6702 0.9918 0.4870; 0.6766 0.1620 0.7469; 0.8487 0.4217 0.7134; 0.6655 0.4957 0.9907; 0.8457 0.7540 0.4865; 0.6724 0.6823 0.7529", "Sc": "0.1692 0.7582 0.9831; 0.3230 0.0030 0.0011; 0.4946 0.2557 0.9991; 0.3250 0.9901 0.4938; 0.3242 0.1648 0.7404; 0.5060 0.4221 0.7102; 0.3293 0.6782 0.2432; 0.3315 0.5044 0.4672; 0.3296 0.6712 0.7430; 0.6643 0.9972 0.0036; 0.8287 0.4028 0.2598; 0.6565 0.6651 0.2538", "N": "0.0021 0.9974 0.2121; 0.1654 0.2192 0.2322; 0.9895 0.1511 0.4570; 0.1601 0.4221 0.4947; 0.9942 0.0037 0.7173; 0.1490 0.2438 0.7009; 0.0062 0.1707 0.9705; 0.1738 0.4106 0.9782; 0.9905 0.4997 0.2307; 0.1613 0.7730 0.2043; 0.0179 0.6602 0.4528; 0.1435 0.9104 0.4696; 0.0039 0.5234 0.7233; 0.1479 0.7607 0.7291; 0.0161 0.6433 0.9836; 0.1505 0.9328 0.9547; 0.3291 0.9991 0.2356; 0.5032 0.2433 0.2310; 0.3433 0.1668 0.4733; 0.4930 0.3986 0.4789; 0.3286 0.9874 0.7238; 0.5048 0.2436 0.7156; 0.3186 0.1758 0.9683; 0.4853 0.4226 0.9555; 0.3650 0.5055 0.2335; 0.4974 0.7669 0.2142; 0.3259 0.6909 0.4802; 0.4973 0.9097 0.4591; 0.3335 0.5052 0.7016; 0.4966 0.7641 0.7132; 0.3392 0.6600 0.9807; 0.4911 0.9059 0.9667; 0.6597 0.0023 0.2336; 0.8335 0.2252 0.2176; 0.6719 0.1710 0.4742; 0.8721 0.3957 0.4815; 0.6677 0.9827 0.7292; 0.8514 0.2381 0.7072; 0.6796 0.1742 0.9670; 0.8546 0.4014 0.9755; 0.6594 0.4859 0.2163; 0.8257 0.7622 0.2486; 0.6596 0.6932 0.4868; 0.8471 0.9273 0.4524; 0.6814 0.5082 0.7490; 0.8537 0.7636 0.7246; 0.6446 0.6674 0.9759; 0.8450 0.9375 0.9865"}}, "run_times": ["one phase's search with PET-MAD, and its r²SCAN+rVV10 relaxations in our DFT code, 6 runs (93 atoms): 504 to 2,449 s each on 8 vCPUs (AMD EPYC).", "one route's r²SCAN+rVV10 relaxations and elastic bands in our DFT code, with starts and steps from PET-MAD (93 atoms): 300 s on 8 vCPUs (AMD EPYC).", "r²SCAN+rVV10 single points in our DFT code, with a search for lower electronic states and Bader charges (93 atoms): 410 s on 16 vCPUs (AMD EPYC).", "the phases, bands and saddle relaxed again in r²SCAN, in our DFT code, with steps from PET-MAD (93 atoms): 206 s on 8 vCPUs (AMD EPYC).", "r²SCAN single points in our DFT code, with a search for lower electronic states (93 atoms): 162 s on 16 vCPUs (Intel Xeon).", "the phases, bands and saddle relaxed again in PBEsol, in our DFT code, with steps from PET-MAD (93 atoms): 181 s on 8 vCPUs (AMD EPYC).", "PBEsol single points in our DFT code, with a search for lower electronic states (93 atoms): 104 s on 16 vCPUs (AMD EPYC).", "the phases, bands and saddle relaxed again in LDA, in our DFT code, with steps from PET-MAD (93 atoms): 162 s on 8 vCPUs (AMD EPYC).", "LDA single points in our DFT code, with a search for lower electronic states (93 atoms): 111 s on 16 vCPUs (AMD EPYC).", "HSE06 single points in our DFT code, with a search for lower electronic states (93 atoms): 54 s on one H200."]}